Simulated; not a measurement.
{"property": "XPS core-level shifts at a defect", "host": "wurtzite ZnO", "formula": "ZnO", "space_group": "P6_3mc", "defect": "Hg on a site of Zn", "symbol": "Hg_Zn(0)", "charge": 0, "series": ["Core-level shifts of the host's atoms around a guest on a site of Zn in wurtzite ZnO"], "method": "Every value is calculated by DFT, and not measured, in the plane-wave PAW program VASP 6.6.1. The cell has 140 sites, on a lattice from r²SCAN in our DFT code, with one mean-value k-point, a cutoff of 410 eV, a finer grid for the density than usual and the PAW files Hg, O and Zn. The start is the lowest state of this charge in an earlier search of many sites, shapes and spins, in r²SCAN and HSE06. Its relaxation is in the meta-GGA r²SCAN, as a closed shell. That state's bonds, charges and core levels are used to choose at most three atoms, within 5.5 Å of the defect. On that structure, r²SCAN, the screened hybrid HSE06 and the GGA PBEsol give each one's binding energy as the difference of two total energies (ΔSCF), without and with a whole core hole. Its electron leaves the cell, the valence electrons relax, and the atoms and the other core electrons are held. The hole has no spin, and there is no spin–orbit coupling. Such an energy holds a constant of the PAW file, so only its shift is given, from a reference in the same supercell. Our own code aligns each cell with the perfect one by its far atoms' core levels, and takes out the potential of a charged defect's images, as Kumagai and Oba's point charges (Phys. Rev. B 89, 195205) in the crystal's calculated static permittivity. Bader charges are from critic2, with the smooth valence density summed in the whole density's basins, so they can differ from all-electron ones. The warm-ups start from neutral atoms' density, which in a charged cell draws a harmless warning from VASP's mixer (BRMIX).", "definitions": "A positive shift is to a higher binding energy. It's that between two peaks of one sample, with one Fermi level, in the limit of few defects. A defect that moves the Fermi level also moves all the peaks together, which isn't counted. A charged defect's own potential is counted, with no screening by free carriers or by a nearby defect of the other sign. The initial-state part is from the Kohn–Sham core level in the ground state, and the screening part is the rest, which is negative where the electrons screen the hole better than at the reference. The final state is the one that an SCF with a closed shell reached, and there are no satellites, widths or intensities. Few atoms lie beside a dilute defect, so a shift doesn't show that its peak could be seen. A small v is a vacancy.", "lab_check": "This method missed its lab check, whose mark was a mean miss of 25%. On 36 shifts of a host's atom with one or two known bonds changed, r²SCAN's mean miss was 0.63 eV, or 56% of the measured shifts' mean size (59% in HSE06 and 52% in PBEsol). Of the 34 that were measured at 0.3 eV or more, it gave 33 the right sign and 1 almost no shift, but it gave the smaller shift of Si–H in silicon the wrong sign. All are lines of O, C, Si, Ge or As, so no metal's line was checked, and none was measured at a lone defect in a bulk crystal. They are of the same bond at a surface, at an interface or in a film, where its strain, screening and charge differ. Our shift was too large in 13 of the 14 where our defect was charged (mostly O–H), and too small in 15 of the 22 where it was neutral. On 6 shifts between two forms of a guest, mostly in heavily doped or implanted samples, r²SCAN's mean miss was 2.55 eV (89%), with every sign right. Most of that miss is from two shifts in SiO₂ between forms of opposite charge, which it made about 2.5 times too large.", "known_error": "In our tests in r²SCAN, a cell about twice as large moved 35 shifts at 16 charged defects by a mean 0.02 eV (1.5% of their mean size) and at most 0.08, and 12 shifts at 6 neutral ones by a mean 0.04 eV (6%) and at most 0.15, at a deep defect in silicon. A cutoff of 600 eV with harder PAW files for the light elements moved 20 shifts by a mean 0.01 eV (0.7%). Like atoms' core levels in the perfect cells differ by up to 0.04 eV, and mostly by under 0.01, so a shift of under 0.1 eV means little. Searching 47 defects again, with three times the random moves, found a state that was over 0.1 eV lower at 5 of their 154 stable charges (3%), all in oxides.", "notes": ["Hg's own line isn't given, as this defect is the reference for Hg's other forms in this crystal."], "lines": [{"line": "O 1s", "atom": "O5", "which": "the O whose bonds the defect changes most, or one of several such, which is on or near a site of its own, 2.2 Å from the nearest part of the defect", "neighbours_in_r²SCAN": "3 Zn at 1.96 Å and 1 Hg at 2.24 Å", "Bader_charge_in_r²SCAN_e": -1.2, "against": "the line of O in the perfect crystal", "shift_eV": {"r²SCAN": -0.28, "HSE06": -0.23, "PBEsol": -0.26}, "agreement_between_methods": "The three methods agree on the sign. They span 0.05 eV, or 19% of their mean size.", "parts_in_r²SCAN_eV": {"initial_state": 0.06, "screening": -0.34}, "alignment_and_images_included_in_r²SCAN_eV": 0.05, "reference_sites_in_r²SCAN": [{"neighbours": "4 Zn at 1.97 to 1.98 Å", "Bader_charge_e": -1.27}], "shift_in_r²SCAN_in_a_cell_of_280_sites_eV": -0.29}, {"line": "Zn 2p", "atom": "Zn23", "which": "of the Zn at and around the defect, the one with the largest initial-state shift, which is on or near a site of its own, 5.2 Å from the nearest part of the defect", "neighbours_in_r²SCAN": "4 O at 1.97 to 1.99 Å", "Bader_charge_in_r²SCAN_e": 1.27, "against": "the line of Zn in the perfect crystal", "shift_eV": {"r²SCAN": 0.05, "HSE06": 0.05, "PBEsol": 0.04}, "agreement_between_methods": "The three methods agree that it's within 0.1 eV of zero. They span 0.01 eV.", "parts_in_r²SCAN_eV": {"initial_state": 0.06, "screening": -0.01}, "alignment_and_images_included_in_r²SCAN_eV": 0.05, "reference_sites_in_r²SCAN": [{"neighbours": "4 O at 1.97 to 1.98 Å", "Bader_charge_e": 1.27}], "shift_in_r²SCAN_in_a_cell_of_280_sites_eV": 0.05}], "structure_in_r²SCAN": {"shape": "One Hg lies on a 4-fold site of Zn, with 4 O at 2.23 to 2.24 Å.", "largest_force_eV_per_Å": 0.03, "triplet_above_the_closed_shell_at_this_structure_and_k_point_eV": 1.94, "nearest_and_most_shifted_atoms": {"columns": "atom, x, y and z (Å from the defect's middle), Bader charge (e), and initial-state shift (eV; O 1s and Zn 2p) from its own site in the perfect crystal, or for one of the defect's own atoms from its reference", "rows": ["Hg1 0.000 0.000 0.000 +0.91 –", "O2 -1.819 1.067 -0.725 -1.20 +0.02", "O3 0.009 -2.108 -0.728 -1.20 +0.02", "O4 1.829 1.063 -0.721 -1.20 +0.01", "O5 0.009 0.006 2.242 -1.20 +0.06", "O6 0.009 0.008 -3.225 -1.27 +0.12", "Zn7 0.009 -1.911 2.645 +1.27 +0.01", "Zn8 -1.649 0.966 2.648 +1.27 +0.01", "Zn9 1.666 0.965 2.648 +1.27 +0.01", "Zn10 -1.632 0.961 -2.674 +1.27 +0.00", "Zn11 0.010 -1.892 -2.678 +1.28 -0.01", "Zn12 1.651 0.960 -2.670 +1.27 -0.01", "Zn13 -3.286 0.000 -0.004 +1.27 -0.03", "Zn14 -1.643 -2.856 -0.006 +1.27 -0.02", "Zn15 3.297 -0.001 -0.004 +1.27 -0.03", "Zn16 1.661 -2.853 -0.005 +1.27 -0.02", "O17 -3.226 -1.864 -0.636 -1.27 +0.07", "O18 -1.609 -2.802 1.967 -1.27 +0.06", "O19 1.626 -2.802 1.968 -1.27 +0.06", "O20 3.243 -1.864 -0.635 -1.27 +0.07", "O21 1.628 2.812 1.974 -1.27 +0.06", "O22 0.010 3.749 -0.635 -1.27 +0.07", "Zn23 0.008 0.011 -5.218 +1.27 +0.06"]}, "primitive_cell_Å": ["3.2354 0.0000 0.0000", "-1.6177 2.8020 0.0000", "0.0000 0.0000 5.2115"], "supercell_matrix": [[2, 4, -1], [1, -3, -1], [-4, -3, -1]], "nearest_image_Å": 12.4}, "run_times": ["r²SCAN relaxation in VASP, with core levels and a triplet's single point (140 atoms): 1,180 s on 16 vCPUs (AMD EPYC).", "r²SCAN relaxation of the perfect cell in VASP, with core levels (140 atoms): 606 s on 16 vCPUs (AMD EPYC).", "r²SCAN single point in VASP, and its Bader charges in critic2, 2 runs (140 atoms): 360 to 525 s each on 16 vCPUs (AMD EPYC).", "r²SCAN single points without a core hole and with each, in VASP, from a semilocal warm-up, 3 runs (140 atoms): 648 to 1,009 s each on 16 vCPUs (AMD EPYC).", "HSE06 single point without a core hole, in VASP, from a semilocal warm-up, 2 runs (140 atoms): 999 to 1,174 s each on 16 vCPUs (AMD EPYC, Intel Xeon).", "HSE06 single point with a core hole, in VASP, from a semilocal warm-up, 4 runs (140 atoms): 1,057 to 1,996 s each on 16 vCPUs (AMD EPYC, Intel Xeon).", "PBEsol single points without a core hole and with each, in VASP, from a semilocal warm-up, 3 runs (140 atoms): 512 to 560 s each on 16 vCPUs (AMD EPYC).", "PBEsol single point without a core hole, in VASP, from a semilocal warm-up (140 atoms): 241 s on 16 vCPUs (AMD EPYC).", "r²SCAN relaxation in VASP, with core levels and a triplet's single point (280 atoms): 2,890 s on 32 vCPUs (Intel Xeon).", "r²SCAN relaxation of the perfect cell in VASP, with core levels (280 atoms): 1,382 s on 32 vCPUs (AMD EPYC).", "r²SCAN single points without a core hole and with each, in VASP, from a semilocal warm-up, 3 runs (280 atoms): 1,555 to 2,787 s each on 32 vCPUs (Intel Xeon)."]}